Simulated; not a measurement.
{"property": "capture of carriers at a defect's level", "host": "quartz-type GeO₂", "formula": "GeO2", "space_group": "P3_121", "defect": "a vacancy of O", "symbol": "v_O", "level": "(+1/0)", "method": "Every value is calculated by DFT, and not measured, in our plane-wave PAW DFT code. Each is under its method's name: the screened hybrid HSE06; DD-r²SCAN, which is r²SCAN with a share of 1/ε∞ = 0.339 of unscreened exact exchange; the middle-range hybrid HISS; or plain r²SCAN, whose gap is too narrow. The cell has 126 sites, on r²SCAN's lattice, with one mean-value k-point and smooth cutoffs centred on 510 eV (HSE06 and HISS) and 540 eV (DD-r²SCAN and r²SCAN). Each charge's start came from a search of many sites, shapes and spins in r²SCAN and HSE06, on an earlier build. HSE06 relaxed those starts. To find two states that a downhill path joins, one charge's structure is then given the other charge and relaxed. Each method relaxed both states at those spins, and followed each along the line through the minima, with closed shells kept unpolarised. Lower electronic states were searched for at both minima's structures, and not at the other points. The points take a looser SCF tolerance than the default, which moved a test's energy by under 0.2 meV. Where the carrier leaves its orbital on the defect, the difference of the two curves is extended as a straight line. Levels have Kumagai and Oba's correction (Phys. Rev. B 89, 195205), and count from that method's own band edges. The ions beyond the cell are added, as a second vibration that a point charge displaces, to the relaxation energies, Huang–Rhys factors, light, barriers and cross-sections. Cross-sections follow Alkauskas, Yan and Van de Walle (Phys. Rev. B 90, 075202), on each method's anharmonic curves. All take HSE06's electron–phonon coupling with the bands within 26 meV of the edge, uncorrected for the cell's charge, and a point charge's Sommerfeld factor at HSE06's harmonic mean mass. That analysis is by our own code. There is no spin–orbit coupling, dispersion term, vibrational entropy or narrowing of the gap by vibrations.", "lab_check": {"result": "This kind missed most of the marks that were set before it was compared with measurements. Only its levels passed. The figures are HSE06's, mostly for Si, Ge and GaN, and no gate oxide or silicon nitride was checked.", "levels": "Passed in HSE06 and DD-r²SCAN, and missed in the other two. 55 of 57 were found, and missed by 0.13 eV on average (10% of the gap), and by up to 0.67. DD-r²SCAN's missed by 0.13, HISS's by 0.18 and r²SCAN's by 0.28. Differences within a host missed by 0.14 eV, which is 90% of their mean size, though those over 0.2 eV had the right sign in 93% of pairs. The only three in oxides (Ga₂O₃ and ZnO) were all about 0.4 eV too shallow (34 to 71% of their depth). HSE06's gaps of GaN and AlN are 8% too narrow, and the other hybrids' 5 to 16% too wide. Oxides' gaps may be further off.", "relaxation_energies": "Missed. 20 were too large by 0.17 eV on average (53% of the measured mean), as an offset and not a factor, and the other hybrids' were larger still. In GaN about 0.07 eV of that comes from how the measured ones are defined. Changes within a host were good to 28%, and those over 0.1 eV had the right sign in 96% of pairs. Ten phonon energies were 37% too low, largely as they leave out the ions beyond the cell.", "light": "Missed. All 16 energies were too low, by 0.45 eV on average (17%; DD-r²SCAN's missed by 12% and HISS's by 11%) and by up to 1.3 in ZnO, though changes over 0.2 eV within a host all had the right sign. Ten widths in GaN were within 11% on average, but their order was unreliable.", "cross_sections": "Missed badly. 30 of 44 got a value. The 16 that release under three times their relaxation energy were off by a median factor of 10, and by up to 10⁵. The other 14 were off by a median factor of about 6,000, and by up to 10¹⁰ or more, nearly all too low, as were all 7 at attractive centres.", "barriers": "Missed. The cross-sections' own had a value for only 11, which missed by 0.02 eV on average, or as much as their size. Of the 16 classical barriers on the curves, 8 were under 0.1 eV, and the rest were 0.12 to 2.3 eV. So a high barrier or a small cross-section here doesn't show that the real capture is slow."}, "known_error": "A random sample, of 69 levels of 25 defects, was repeated in HSE06 in a cell about twice as large, at one k-point. In gaps over 2 eV the levels moved by 0.3% of the gap on average, the relaxation energies by 1.5% of their mean and the barriers by 5% of theirs. In narrower gaps those were 1.3%, 7% and 27%, the last mostly in a few cases. Cross-sections typically moved under twofold, but at worst by over 10⁵ (in Ge). By the later, fuller set of those repeats, about one in nine distances between the minima, and one in seven Huang–Rhys factors, moved by 10% or more. Searching 26 crossings in all coordinates changed their barriers by about 20% of their mean, and lowered 5 by over 0.1 eV. In a small cell, VASP's HSE06 repeated 172 sums of the two relaxation energies to 0.3% of their mean in the wider gaps, and to 0.5% in the narrower. In one more it ended in another electronic state, and was 55% higher. A barrier that rests on an extended curve is rough. Searching 61 defects again, with three times the random moves, found a lower state at 7 of their 183 stable charges (4%).", "definitions": "Q is the mass-weighted distance along the straight line from the higher charge's minimum (x = 0) to the lower's (x = 1). A charge's relaxation energy is its energy at the other's structure above its own minimum. Its phonon energy is from the cell's curvature along Q about that minimum, and its Huang–Rhys factor counts the phonons in its relaxation. A barrier on the curves is the least classical energy at which the two states meet, with the carrier at its band's edge. Tunnelling or a crossing off the line can make a real activation energy far lower, and a repulsive centre's field adds to it. Marcus's is (released − λ)²/4λ, for the mean relaxation energy λ, where the two are within twofold. A capture is inverted if it releases more than the final charge's relaxation energy. Light's energies are vertical ones, between the level and that band's edge. They're given where they lie in the gap and both charges keep the carrier on the defect, and don't show that it glows. A width is at half height, for a Gaussian. It takes one vibration along the line for all those in the cell, and so is narrower than they would give wherever soft and stiff ones both take part. A cross-section is for direct capture by many phonons alone, into one final structure, and is the coefficient over √(3kT/m), with the density-of-states mass. It leaves out capture through excited or hydrogen-like states, other vibrations, Auger capture and light, so a real one can be far larger. The carrier is taken to be in its band, though many oxides trap holes by themselves. A host's atom between the sites, with an empty site beside it, has sometimes just swung aside by about 1 Å, with its bonds whole. A small v is a vacancy.", "notes_with_values_in_HSE06_unless_they_name_another_method": ["Some of these results are doubtful; see the notes after them."], "band_gap_eV": {"HSE06": 5.58, "DD-r²SCAN": 7.82, "HISS": 6.91, "r²SCAN": 4.22}, "level_above_valence_band_eV": {"HSE06": 3.65, "DD-r²SCAN": 5.05, "HISS": 4.47, "r²SCAN": 2.69}, "distance_between_the_minima_u½Å": {"HSE06": 4.12, "DD-r²SCAN": 4.14, "HISS": 4.18, "r²SCAN": 4.09}, "longest_move_of_an_atom_Å": {"HSE06": 0.39, "DD-r²SCAN": 0.39, "HISS": 0.4, "r²SCAN": 0.39}, "part_of_each_relaxation_energy_from_ions_beyond_the_cell_eV": 0.29, "states": [{"charge": 1, "net_spin_μB": 1, "structure_in_HSE06": "One Ge lies between the sites, with 4 O at 1.70 to 1.92 Å. A 4-fold site of Ge is empty, 1.34 Å from the Ge. A 2-fold site of O is empty, 3.07 Å from the Ge. The two empty sites are 1.75 Å apart.", "relaxation_energy_eV": {"HSE06": 1.33, "DD-r²SCAN": 1.43, "HISS": 1.46, "r²SCAN": 1.23}, "phonon_energy_meV": {"HSE06": 22, "DD-r²SCAN": 23, "HISS": 23, "r²SCAN": 21}, "Huang_Rhys_factor": {"HSE06": 50.0, "DD-r²SCAN": 53.0, "HISS": 54.0, "r²SCAN": 47.0}}, {"charge": 0, "net_spin_μB": 0, "structure_in_HSE06": "One Ge lies between the sites, with 4 O at 1.70 to 1.95 Å. A 4-fold site of Ge is empty, 1.28 Å from the Ge. A 2-fold site of O is empty, 3.01 Å from the Ge. The two empty sites are 1.75 Å apart.", "relaxation_energy_eV": {"HSE06": 1.33, "DD-r²SCAN": 1.47, "HISS": 1.49, "r²SCAN": 1.17}, "phonon_energy_meV": {"HSE06": 24, "DD-r²SCAN": 25, "HISS": 25, "r²SCAN": 22}, "Huang_Rhys_factor": {"HSE06": 47.0, "DD-r²SCAN": 51.0, "HISS": 52.0, "r²SCAN": 42.0}}], "electron_capture": {"reaction": "v_O(+1) + e⁻ → v_O(0)", "centre": "attractive", "energy_released_eV": {"HSE06": 1.94, "DD-r²SCAN": 2.78, "HISS": 2.44, "r²SCAN": 1.53}, "barrier_on_the_curves_eV": {"HSE06": 0.09, "r²SCAN": 0.04}, "Marcus's_barrier_eV": {"HSE06": 0.07, "DD-r²SCAN": 0.3, "HISS": 0.16, "r²SCAN": 0.02}, "emitted_light_eV": {"HSE06": 0.61, "DD-r²SCAN": 1.31, "HISS": 0.94, "r²SCAN": 0.36}, "its_width_at_0_K_eV": {"DD-r²SCAN": 0.53, "HISS": 0.54}, "absorbed_light_that_frees_the_carrier_eV": {"HSE06": 3.27, "DD-r²SCAN": 4.21, "HISS": 3.9, "r²SCAN": 2.75}, "doubts_on_the_cross_section": "A value over 1.0e-13 cm² passes what s-wave scattering allows at 300 K, so it only shows that the capture is very fast.", "direct_multiphonon_cross_section_at_300_K_cm²": {"HSE06": 2.5e-13, "DD-r²SCAN": 4.9e-16, "HISS": 2.7e-14, "r²SCAN": 1e-12}, "its_range_among_the_hybrids_in_decades": 2.7, "in_HSE06": {"coupling_eV_per_u½Å": 0.075, "coupling_taken_at": "v_O(0)", "Sommerfeld_factor_at_300_K": 18.0, "coefficient_at_300_K_cm³_per_s": 4.5e-06, "cross_section_cm²": {"150 K": 2.5e-13, "450 K": 2.7e-13}, "its_activation_energy_near_300_K_eV": 0.0}}, "hole_capture": {"reaction": "v_O(0) + h⁺ → v_O(+1)", "centre": "neutral", "energy_released_eV": {"HSE06": 3.65, "DD-r²SCAN": 5.05, "HISS": 4.47, "r²SCAN": 2.69}, "barrier_rests_on_an_extended_curve_in": "HSE06 and DD-r²SCAN", "barrier_on_the_curves_eV": {"DD-r²SCAN": "over 2.5"}, "Marcus's_barrier_eV": {"HSE06": 1.01, "DD-r²SCAN": 2.23, "HISS": 1.52, "r²SCAN": 0.46}, "emitted_light_eV": {"HSE06": 2.32, "DD-r²SCAN": 3.61, "HISS": 3.01, "r²SCAN": 1.46}, "its_width_at_0_K_eV": {"HSE06": 0.52, "DD-r²SCAN": 0.54, "HISS": 0.54, "r²SCAN": 0.5}, "absorbed_light_that_frees_the_carrier_eV": {"HSE06": 4.97, "DD-r²SCAN": 6.52, "HISS": 5.97, "r²SCAN": 3.86}, "direct_multiphonon_cross_section_at_300_K_cm²": {"HSE06": "under 1e-24", "DD-r²SCAN": "under 1e-24", "HISS": "under 1e-24", "r²SCAN": 1.8e-20}, "in_HSE06": {"coupling_eV_per_u½Å": 0.018, "coupling_taken_at": "v_O(0)", "Sommerfeld_factor_at_300_K": 1.0}}, "agreement_between_methods": {"the_level_lies": {"in the gap's upper half": "HSE06, DD-r²SCAN, HISS and r²SCAN"}, "the_lower_barrier_on_the_curves_is": {"the electron's": "HSE06, DD-r²SCAN, HISS and r²SCAN"}, "the_electron's_capture_is": {"inverted": "HSE06, DD-r²SCAN, HISS and r²SCAN"}, "the_hole's_capture_is": {"inverted": "HSE06, DD-r²SCAN, HISS and r²SCAN"}, "range_of_λ_among_the_hybrids_as_percent_of_its_mean": 11}, "atoms_in_HSE06": {"orbital_that_takes_the_carrier": "By Löwdin's projections at x = 0.5 and one k-point, which can make like atoms differ, it has 60% on Ge2 (mostly s), 12% on O7 (mostly p), 7% on O5 (mostly p) and 6% on O6 (mostly p), and 5% on the half of the atoms that is furthest from the defect.", "bonds_and_near_distances_that_change_most_Å_from_+1_to_0": ["Ge1–Ge2 4.387 → 3.991", "O7–Ge2 1.773 → 1.907", "O6–Ge2 1.764 → 1.875", "O5–Ge2 1.766 → 1.874", "O5–Ge5 1.735 → 1.696", "O6–Ge4 1.737 → 1.701", "Ge3–O7 1.734 → 1.700"], "shortest_distances_between_a_vacancy's_neighbours_Å": ["Ge–Ge 4.39 → 3.99 (3.16 in the perfect crystal)"], "columns": "atom | place at x = 0, in Å from the defect's middle | move to x = 1, in Å | moments at x = 0 and 1, in μB | Bader charges likewise", "nearest_atoms": ["Ge1 | -0.02 -0.99 1.08 | 0.00 0.05 -0.04 | 0.01 0.00 | 2.56 2.56", "Ge2 | 0.93 2.25 -1.73 | -0.25 -0.26 0.15 | 0.60 0.00 | 1.94 1.42", "O1 | -0.44 -1.79 -0.35 | -0.03 -0.02 0.02 | 0.00 0.00 | -1.32 -1.32", "O2 | 1.64 -0.56 0.98 | 0.01 -0.01 0.00 | 0.00 0.00 | -1.27 -1.27", "O3 | -0.88 0.41 1.60 | 0.01 0.02 0.03 | 0.00 0.00 | -1.27 -1.27", "O4 | -0.48 -2.30 2.41 | 0.01 0.02 -0.01 | 0.00 0.00 | -1.32 -1.32", "O5 | 1.95 2.70 -0.36 | -0.03 -0.05 0.01 | 0.08 0.00 | -1.27 -1.30", "O6 | -0.03 3.64 -2.22 | -0.03 -0.03 0.08 | 0.07 0.00 | -1.28 -1.30", "O7 | 1.99 1.93 -3.12 | -0.10 0.02 0.06 | 0.12 0.00 | -1.26 -1.29", "Ge3 | 2.62 0.40 -3.63 | -0.05 0.09 0.04 | 0.01 0.00 | 2.59 2.56", "Ge4 | 0.12 4.69 -3.60 | 0.03 -0.09 0.09 | 0.01 0.00 | 2.59 2.57", "Ge5 | 2.53 4.26 0.13 | -0.03 -0.08 -0.05 | 0.02 0.00 | 2.59 2.57"]}, "curves_in_HSE06": {"columns": "x | Q in u½Å | the cell's energy in eV above its own minimum, of v_O(+1) | of v_O(0). Brackets mark a point that the curve leaves out, as one charge's electrons are changing their state there or before it, and a dash one that wasn't obtained.", "points": ["-1.88 | -7.76 | 2.298 | –", "-1.27 | -5.23 | 1.343 | (3.429)", "-0.79 | -3.27 | 0.575 | (2.606)", "-0.37 | -1.52 | 0.132 | 1.758", "0.00 | 0.00 | 0.000 | 1.031", "0.25 | 1.03 | 0.064 | 0.605", "0.50 | 2.06 | 0.258 | 0.276", "0.75 | 3.09 | 0.584 | 0.070", "1.00 | 4.12 | 1.036 | 0.000", "1.73 | 7.13 | 2.960 | 0.593", "2.13 | 8.78 | (4.216) | 1.385", "2.57 | 10.60 | – | 2.575"]}, "host_crystal": {"primitive_cell_Å": ["4.9873 0.0000 0.0000", "-2.4936 4.3191 0.0000", "0.0000 0.0000 5.6746"], "supercell_matrix": [[0, 1, -2], [2, -1, 0], [-3, -2, 0]], "nearest_image_Å": 12.4, "means_over_directions_in_r²SCAN": {"optical_permittivity": 2.95, "static_permittivity": 5.92, "mean_longitudinal_optical_phonon_meV": 88}, "masses_of_one_band_and_valley_in_HSE06": {"electron": {"density_of_states": 0.41, "harmonic_mean": 0.41}, "hole": {"density_of_states": 10.0, "harmonic_mean": 4.3}}}, "notes_on_the_results": {"notes_with_values_in_HSE06_unless_they_name_another_method": ["v_O(+1) is never the lowest charge (a negative U), by at least 0.70 eV: +2 and 0 are equal at 2.52 eV from the valence band's edge.", "This v_O(0) lies 1.82 eV above the lowest that was found at that charge, and so is metastable. The level between the two charges' lowest states is at 1.83 eV from the valence band's edge."]}, "run_times": ["HSE06 relaxation and search for lower electronic states in our DFT code, 4 runs (125 atoms): 16 to 31 s each on one H100.", "HSE06 in our DFT code: both charges' relaxations, the points of both curves, and the searches for lower electronic states (125 atoms): 129 s on one H100.", "HSE06 relaxation of the perfect supercell, and band edges in the primitive cell, in our DFT code (126 atoms): 12 s on one H100.", "HSE06 electron–phonon couplings with the band edges in our DFT code (125 atoms): 103 s on one H100.", "DD-r²SCAN in our DFT code: both charges' relaxations, the points of both curves, and the searches for lower electronic states (125 atoms): 195 s on one H100.", "DD-r²SCAN relaxation of the perfect supercell, and band edges in the primitive cell, in our DFT code (126 atoms): 15 s on one H100.", "HISS in our DFT code: both charges' relaxations, the points of both curves, and the searches for lower electronic states (125 atoms): 181 s on one H100.", "HISS relaxation of the perfect supercell, and band edges in the primitive cell, in our DFT code (126 atoms): 29 s on one H100.", "r²SCAN in our DFT code: both charges' relaxations, the points of both curves, and the searches for lower electronic states (125 atoms): 621 s on 32 vCPUs (AMD EPYC 9755).", "r²SCAN relaxation of the perfect supercell, and band edges in the primitive cell, in our DFT code (126 atoms): 13 s on 32 vCPUs (AMD EPYC)."]}